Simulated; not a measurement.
{"formula": "GdGaO3", "space_group": "Pnma", "property": "electric field gradients and quadrupole couplings", "method": {"name": "r²SCAN", "program": "dft", "known_error": "In our tests on 74 crystals, none a known magnet or with a U, 83 quadrupole couplings lay typically 10% from the measured ones, but small ones can be far off, and in four salts with nearly degenerate d orbitals Fe's Mössbauer splittings were mostly 1.6 to 3 times too large."}, "notes": ["The gradients are for atoms at rest. Vzz is the tensor's principal value of largest size. A coupling is the size of eQVzz/h, for the isotope's tabulated quadrupole moment Q (Stone, IAEA, INDC(NDS)-0833, 2021). A site's number counts its element's sites in the structure's order.", "Spin–orbit coupling is left out, which can move the gradients at and beside Gd. In our tests it moved some heavy elements' by next to nothing, and Bi's in Bi₂Se₃ by over half.", "The gradient at Gd is less sure than the known error says: in our tests on three metals, Gd's was 0.4 to 1.6 times the measured one.", "The gradients are those of the magnetic state, whose order, uneven filling of the orbitals or slight distortion can give a site a gradient or an asymmetry that the structure's symmetry forbids. Where it makes a site's atoms differ, the largest is given. An NQR line leaves out the hyperfine field of that order, which would split it.", "The remaining notes are on the crystal's structure and ground state.", "The gap in r²SCAN is typically 20 to 30% too narrow, by our tests.", "r²SCAN can choose the wrong magnetic order, or give one to a crystal that really has none."], "caution": "The crystal's structure or ground state is in some doubt; see the notes after the results.", "values": {"sites": {"Gd": {"Vzz_1e21_V_per_m2": -14.2, "asymmetry": 0.04, "isotope": "155Gd", "quadrupole_coupling_size_MHz": 437, "highest_NQR_line_MHz": 219}, "Ga": {"Vzz_1e21_V_per_m2": 1.51, "asymmetry": 0.48, "Vzz_axis": "towards a neighbouring O", "isotope": "69Ga", "quadrupole_coupling_size_MHz": 6.22, "highest_NQR_line_MHz": 3.23}, "O1": {"Vzz_1e21_V_per_m2": 5.87, "asymmetry": 0.18, "isotope": "17O", "quadrupole_coupling_size_MHz": 3.64, "highest_NQR_line_MHz": 1.08}, "O2": {"Vzz_1e21_V_per_m2": 5.63, "asymmetry": 0.35, "isotope": "17O", "quadrupole_coupling_size_MHz": 3.49, "highest_NQR_line_MHz": 1.02}}}, "structure": {"cell": {"a": 5.539, "b": 7.613, "c": 5.322}, "sites": [["Gd", "4c", 0.0604, 0.25, 0.4845], ["Ga", "4a", 0, 0, 0], ["O", "4c", 0.4715, 0.25, 0.5965], ["O", "8d", 0.2009, 0.5502, 0.7005]], "relaxed_in": "r²SCAN", "starting_structure": "a calculated one from the Materials Project"}, "ground_state": {"method": "r²SCAN", "program": "dft", "energy_above_hull_meV_per_atom": 24, "magnetic_order": "antiferromagnetic"}, "notes_on_the_results": {"notes": ["By Löwdin's projections, Ga's p orbital along the axis of Vzz holds 0.46 electrons, and the two across it 0.46 each on average. These counts move charge from anions to cations, so they compare only between sites with like neighbours, and to about 0.03 electron. So small an imbalance says little about the gradient.", "The remaining notes are on the crystal's structure and ground state.", "Learned potentials relaxed some other structures of this formula and put them higher, and DFT didn't calculate them, so one may still be lower."]}, "run_times": {"this_property": ["r²SCAN single point with electric field gradients (20 atoms, 200 k-points, spin-polarised): 28 s on 16 vCPUs (AMD EPYC).", "r²SCAN single point (20 atoms, 200 k-points, spin-polarised): 35 s on 16 vCPUs (AMD EPYC).", "Together these used 17 vCPU-minutes."]}}